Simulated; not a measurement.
{"formula": "MoNi4Pt3", "space_group": "Immm", "property": "magnetic ground state among collinear orders", "method": {"name": "r²SCAN", "program": "dft", "known_error": "On metals of V to Ni other than oxides and halides in our tests, it told rightly whether a magnet has a net moment or is an antiferromagnet in 82 of 96, made strong magnets' net moments 14% too large on average, and gave moments to 13 of 22 that have no magnetic order. Its competing phases and elements may have used any of our builds. Put on one zero, their energies agreed within 0.13 meV per atom in nine of ten, but about one magnetic run in fifty ended in another state."}, "notes": ["The moments are spins alone, and a site's is that within a sphere whose radius is about 0.4 of its atom's shortest bond.", "A label such as Ni1 counts that element's sites, in the structure's order.", "The values with spin–orbit coupling rest on a further run, with no atom moved and the spins started along c. All the others leave it out.", "Moments that are too large can reverse the polarisation's sign, as they do in iron.", "In our tests r²SCAN made most magnetic metals' net moments too large, a few by over half. A weak moment can be several times too large, and even a large one may not be real."], "caution": "Some of these results are doubtful; see the notes after them.", "values": {"magnetic_order": "ferromagnetic", "kind_of_order_is_decided_in_this_method": false, "net_moment_μB_per_formula_unit": 3.11, "magnetisation_T": 0.35, "site_moments_μB": {"Mo": 0.18, "Ni1": 0.84, "Ni2": 0.5, "Pt1": 0.07, "Pt2": 0.19}, "spin_polarisation_at_fermi_level_percent": -44, "with_spin_orbit": {"sizes_of_spin_moments_μB": {"Mo": 0.15, "Ni": {"from": 0.48, "to": 0.83}, "Pt": {"from": 0.06, "to": 0.18}}, "net_spin_moment_μB_per_formula_unit": 3.0}, "without_it_on_the_same_k_points": {"sizes_of_spin_moments_μB": {"Mo": 0.18, "Ni": {"from": 0.51, "to": 0.85}, "Pt": {"from": 0.07, "to": 0.19}}, "net_spin_moment_μB_per_formula_unit": 3.16}, "list_of_orders": [{"order": "parallel spins", "energy_meV_per_magnetic_atom": 0}, {"order": "spins opposed in none of the Ni1–Ni2 pairs at 2.56 Å, none at 2.65 Å, none of the Ni1–Ni1 pairs at 2.66 Å, 1/3 of the Ni2–Ni2 pairs at 3.78 Å and all of the Ni1–Ni1 pairs at 7.30 Å", "energy_meV_per_magnetic_atom": 1.0}, {"order": "spins opposed in none of the Ni1–Ni2 pairs at 2.56 Å, half at 2.65 Å, half of the Ni1–Ni1 pairs at 2.66 Å, all of the Ni2–Ni2 pairs at 3.78 Å and all of the Ni1–Ni1 pairs at 7.30 Å (0.3 to 0.7 μB on Ni)", "energy_meV_per_magnetic_atom": 21}, {"order": "spins opposed in all of the Ni1–Ni2 pairs at 2.56 Å, none at 2.65 Å, all of the Ni1–Ni1 pairs at 2.66 Å, 1/3 of the Ni2–Ni2 pairs at 3.78 Å and all of the Ni1–Ni1 pairs at 7.30 Å (0.4 μB on Ni)", "energy_meV_per_magnetic_atom": 33}]}, "structure": {"cell": {"a": 3.731, "b": 3.782, "c": 14.81}, "sites": [["Mo", "2a", 0, 0, 0], ["Ni", "4i", 0, 0, 0.2535], ["Ni", "4j", 0.5, 0, 0.3721], ["Pt", "2c", 0.5, 0.5, 0], ["Pt", "4j", 0.5, 0, 0.1324]], "relaxed_in": "r²SCAN", "starting_structure": "a calculated one from the Alexandria database"}, "ground_state": {"method": "r²SCAN", "program": "dft", "energy_above_hull_meV_per_atom": 97}, "notes_on_the_results": {"notes": ["By their coarse meshes of k-points, the list's energies can be several meV off.", "The polarisation is averaged over about 0.1 eV, and is negative since it favours the minority spin.", "The magnetic order is undecided, since the lowest states are too close to rank with confidence. One of them has opposed spins and no net moment, and the values are for another.", "No state is clearly lower than this one, of those found from 23 collinear starts. The list's distances and energies, per Ni, are from rougher runs with fewer k-points, on the structure relaxed from parallel spins. With the two compared states relaxed and with the full k-points, the best other state lies 0.2 meV per Ni lower. That is so slight that parallel spins are shown by convention. The list leaves out further states, from +24 up."]}}